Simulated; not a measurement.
{"formula": "Nb5Zn", "space_group": "P4/mmm", "property": "plasma frequency and Fermi velocity", "method": {"name": "r²SCAN", "program": "The DFT code and BoltzTraP2 26.3.1", "known_error": "In our tests on 28 metals, its plasma frequencies missed the measured ones by 13% in the median and were mostly too high, most of all in the magnets Fe and FeSn, at 1.7 and 2.6 times the measured."}, "notes": ["BoltzTraP2 interpolated the bands from 3052 irreducible k-points. The sums over the Fermi surface are at 300 K, without spin–orbit coupling. The plasma frequency is Drude's, unscreened. All electrons are taken to have one mean free path λ, which isn't calculated. Correlations that make electrons heavier are left out."], "values": {"plasma_frequency_eV": 5.47, "rms_fermi_velocity_1e5_m_per_s": 4.55, "resistivity_times_mean_free_path_1e-16_ohm_m2": 8.13, "lowest_plasma_frequency_eV": 4.21, "highest_plasma_frequency_eV": 6.0, "resistivity_times_mean_free_path_along_best_axis_1e-16_ohm_m2": 6.77, "resistivity_times_mean_free_path_along_worst_axis_1e-16_ohm_m2": 13.6}, "structure": {"cell": {"a": 3.359, "c": 9.214}, "sites": [["Nb", "1a", 0, 0, 0], ["Nb", "2g", 0, 0, 0.3434], ["Nb", "2h", 0.5, 0.5, 0.1763], ["Zn", "1d", 0.5, 0.5, 0.5]], "relaxed_in": "r²SCAN", "starting_structure": "a calculated one from the Alexandria database"}, "ground_state": {"method": "r²SCAN", "program": "dft", "energy_above_hull_meV_per_atom": 31, "magnetic_order": "none"}, "notes_on_the_results": {"notes": ["The plasma frequency is 6.00 eV in the ab plane and 4.21 along c, with a root mean square of 5.47. On their own k-mesh, these sums have 0.96 states per eV and atom at the Fermi level.", "The resistivity times λ is 6.77 × 10⁻¹⁶ Ω m² in the ab plane and 13.6 along c, with a harmonic mean of 8.13."]}, "run_times": {"this_property": ["r²SCAN single point with band energies, 6 runs (6 atoms, 384 k-points): from 10 s (bands at 84 k-points) to 18 s (bands at 320 k-points) on 4 vCPUs (AMD EPYC), summing to 93 s.", "r²SCAN single point with band energies, 4 runs (6 atoms, 384 k-points): from 9 s (bands at 440 k-points) to 17 s (bands at 1,526 k-points) on 16 vCPUs (AMD EPYC), summing to 54 s.", "BoltzTraP2, band interpolation and Boltzmann transport, 5 runs (6 atoms, 7 bands): from 6 s (84 irreducible k-points) to 1.7 min (3,052 irreducible k-points) on 4 vCPUs (AMD EPYC), summing to 2.2 min.", "Together these used 30 vCPU-minutes."]}}